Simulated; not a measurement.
{"formula": "Ag2Au5Zn2In", "space_group": "P4/mbm", "property": "electric field gradients and quadrupole couplings", "method": {"name": "r²SCAN", "program": "dft", "known_error": "These runs use's own PAW data, which differ from the ground state's."}, "notes": ["The gradients are for atoms at rest. Vzz is the tensor's principal value of largest size. A coupling is the size of eQVzz/h, for the isotope's tabulated quadrupole moment Q (Stone, IAEA, INDC(NDS)-0833, 2021). A site's number counts its element's sites in the structure's order.", "Spin–orbit coupling is left out, which can move the gradients at and beside Au and In. In our tests it moved some heavy elements' by next to nothing, and Bi's in Bi₂Se₃ by over half."], "caution": "Some of these results are doubtful; see the notes after them.", "values": {"sites": {"Ag": {"Vzz_1e21_V_per_m2": 4.09, "asymmetry": 0.73}, "Au1": {"Vzz_1e21_V_per_m2": 8.6, "asymmetry": 0.12, "Vzz_axis": "at right angles to c", "isotope": "197Au", "quadrupole_coupling_size_MHz": 114, "highest_NQR_line_MHz": 57.0}, "Au2": {"Vzz_1e21_V_per_m2": -10.5, "asymmetry": 0.86, "Vzz_axis": "at right angles to c (towards a neighbouring Au)", "isotope": "197Au", "quadrupole_coupling_size_MHz": 139, "highest_NQR_line_MHz": 77.3}, "Zn": {"Vzz_1e21_V_per_m2": 3.96, "asymmetry": 0.68, "isotope": "67Zn", "quadrupole_coupling_size_MHz": 11.7, "highest_NQR_line_MHz": 3.26}, "In": {"Vzz_1e21_V_per_m2": -5.37, "asymmetry": 0.0, "isotope": "115In", "quadrupole_coupling_size_MHz": 100, "highest_NQR_line_MHz": 16.7}}}, "structure": {"cell": {"a": 9.481, "c": 3.978}, "sites": [["Ag", "4g", 0.1659, 0.6659, 0], ["Au", "2c", 0, 0.5, 0.5], ["Au", "8j", 0.0994, 0.1906, 0.5], ["Zn", "4g", 0.3737, 0.8737, 0], ["In", "2a", 0, 0, 0]], "relaxed_in": "r²SCAN", "starting_structure": "a calculated one from the Alexandria database"}, "ground_state": {"method": "r²SCAN", "program": "dft", "energy_above_hull_meV_per_atom": 68, "magnetic_order": "none"}, "notes_on_the_results": {"notes": ["At Au1, a coarser mesh of k-points changes the gradient by 12%.", "By Löwdin's projections in the DFT code, Au1's d orbitals hold 9.79 electrons, and dxy + dx²−y² − (dxz + dyz)/2 − dz² is −0.04, with z along the axis of Vzz; Au2's d orbitals hold 9.75 electrons, and dxy + dx²−y² − (dxz + dyz)/2 − dz² is +0.04, with z along the axis of Vzz. These counts move charge from anions to cations, so they compare only between sites with like neighbours, and to about 0.03 electron. A positive imbalance makes Vzz more positive, but uneven p orbitals, which aren't counted, often outweigh it.", "The gradient at Au1 and Au2 is less sure than the known error says. Those of linear gold(I) were 11 to 38% too small, and those of square-planar gold(III) up to 1.9 mm/s off, most of all where the measured one is near zero.", "At Ag, Zn and In, a coarser mesh of k-points may change the gradient by up to a quarter, or by 0.04 × 10²¹ V/m² where it is small.", "Where the asymmetry is near 1, Vzz's sign and axis say little."]}, "run_times": {"this_property": ["r²SCAN single point with electric field gradients (20 atoms, 512 k-points): 3.3 min on 4 vCPUs (Intel Xeon).", "r²SCAN single point with electric field gradients on a coarser k-mesh as a check (20 atoms, 252 k-points): 61 s on 4 vCPUs (Intel Xeon).", "r²SCAN single point (20 atoms, 252 k-points): 36 s on 16 vCPUs (Intel Xeon).", "Together these used 27 vCPU-minutes."]}}